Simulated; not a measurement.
{"formula": "Ba2ZrTiS6", "space_group": "R-3m", "property": "relaxed structure and formation energy", "method": {"name": "r²SCAN", "program": "dft", "known_error": "On compounds other than oxides and halides in our tests, it missed measured formation enthalpies by 0.06 eV per atom and volumes by 1.6% on average. Its competing phases and elements may have used any of our builds. Put on one zero, their energies agreed within 0.13 meV per atom in nine of ten, but about one magnetic run in fifty ended in another state."}, "notes": ["A learned potential took the relaxation's first steps, and DFT finished it. No distortion of lower symmetry was looked for, except any that an order of spins or orbitals brings, so the crystal may be unstable against one.", "The hull is built from a list of measured and predicted phases of these elements, in the same method. Most of those were relaxed by a learned potential and then loosely by DFT, which in a few left the potential's cell as it was.", "In our tests the cohesive energies of 22 transition metals missed by 0.4 eV per atom on average, and a compound carries its elements' errors in proportion.", "A label such as Ba1 counts that element's sites, in the structure's order.", "Our list of phases has no other structure of this formula, so none was compared."], "caution": "Some of these results are doubtful; see the notes after them.", "structure": {"cell": {"a": 6.932, "c": 35.149}, "sites": [["Ba", "6c", 0, 0, 0.1271], ["Ba", "6c", 0, 0, 0.2918], ["Zr", "6c", 0, 0, 0.4128], ["Ti", "3a", 0, 0, 0], ["Ti", "3b", 0, 0, 0.5], ["S", "18h", 0.1618, 0.8382, 0.0397], ["S", "18h", 0.1646, 0.8354, 0.459]], "relaxed_in": "r²SCAN", "before_relaxation": {"source": "a calculated one from the Alexandria database", "space_group": "R-3m", "cell": {"a": 6.962, "c": 35.281}, "sites": [["Ba", "6c", 0, 0, 0.1269], ["Ba", "6c", 0, 0, 0.2922], ["Zr", "6c", 0, 0, 0.4131], ["Ti", "3a", 0, 0, 0], ["Ti", "3b", 0, 0, 0.5], ["S", "18h", 0.1617, 0.8383, 0.0397], ["S", "18h", 0.165, 0.835, 0.4591]]}}, "values": {"formation_energy_eV_per_atom": -2.004, "energy_above_hull_meV_per_atom": 41, "cohesive_energy_eV_per_atom": 5.22, "band_gap_eV": 0.17, "gap_is_direct": true, "least_direct_gap_eV": 0.17, "density_g_per_cm3": 4.13, "volume_Å3_per_atom": 24.38, "magnetic_order": "none", "dimensions_of_bonding": 3, "is_polar": false, "nearest_neighbours_Å": {"Ti–S": 2.39, "Zr–S": 2.49, "Ba–S": 3.47}, "neighbours": {"Ba1 and Ba2": "12 S at 3.47 to 3.63 Å", "Zr": "6 S (3 at 2.49 and 3 at 2.56 Å) and 1 Ti at 3.06 Å [ZrS₆ octahedron, angles 84 to 92°]", "Ti1": "6 S at 2.39 Å [TiS₆ octahedron]", "Ti2": "6 S at 2.45 Å and 2 Zr at 3.06 Å [TiS₆ octahedron]", "S1 and S2": "1 Ti at 2.39 to 2.45 Å, 1 Zr at 2.49 to 2.56 Å (Ti–S–Zr 75 to 178°) and 4 Ba at 3.47 to 3.63 Å"}, "lowest_mixture_of_other_formulas": [{"formula": "BaTiS3", "space_group": "Cc", "share_of_atoms": 0.5, "formation_energy_eV_per_atom": -1.951, "structure_is_from": "Alexandria"}, {"formula": "BaZrS3", "space_group": "Pnma", "share_of_atoms": 0.5, "formation_energy_eV_per_atom": -2.139, "structure_is_from": "the Materials Project"}], "energy_above_that_mixture_meV_per_atom": 41}, "notes_on_the_results": {"notes": ["With a gap as narrow as this crystal's, r²SCAN can put the wrong valley lowest, as it does in Ge.", "Through its 12 S, Ba1 shares faces with 7 Ba, 3 Zr and 4 Ti, and corners with 9 Ba and 3 Zr. Through its 12 S, Ba2 shares faces with 7 Ba, 4 Zr and 3 Ti, and corners with 9 Ba and 3 Ti. Through its 6 S, Zr shares faces with 7 Ba and 1 Ti, and corners with 3 Ba and 3 Ti. Through its 6 S, Ti1 shares faces with 8 Ba, and corners with 6 Zr. Through its 6 S, Ti2 shares faces with 6 Ba and 2 Zr, and corners with 6 Ba.", "The formation energy is relative to bcc Ba, ω-Zr (lower in r²SCAN than its usual form), ω-Ti (lower in r²SCAN than its usual form) and orthorhombic S₈.", "No moments survive from a start with parallel spins.", "The band gap is direct, at Γ.", "In r²SCAN, a gap as narrow as this crystal's is often half the real one, or less."]}, "run_times": {"relaxation_and_ground_state": ["The learned potential PET-MAD, first guess at the structure, which DFT may not use (20 atoms): 11 s on 4 vCPUs (AMD EPYC).", "r²SCAN single point, 4 runs (20 atoms): from 12 s (36 k-points, light settings) to 22 s (108 k-points) on 4 vCPUs (AMD EPYC), summing to 66 s.", "r²SCAN single point (20 atoms, 128 k-points): 13 s on 16 vCPUs (AMD EPYC).", "r²SCAN relaxation (20 atoms, 49 k-points, 4 steps): 10 s on 16 vCPUs (AMD EPYC).", "r²SCAN single point with band energies (20 atoms, 49 k-points, bands at 35 k-points): 13 s on 16 vCPUs (AMD EPYC).", "r²SCAN single point with band energies (20 atoms, 49 k-points, bands at 3 k-points): 14 s on 4 vCPUs (AMD EPYC).", "Together these used 16 vCPU-minutes."]}}